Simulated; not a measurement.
{"series": "Cr in the voids of amorphous equal alloys of Ru", "what_changes": "the other metal", "about": "These values are gathered from the members' own records, and the series may have further members that aren't given here. A pair of members is compared in the methods that have both. The methods disagree on it if two put it in opposite orders, each by more than any stated margin, and it's otherwise too close to tell if one is within that margin. Signs are counted likewise. A percentage is null where the mean size is within the margin. Agreement between methods doesn't show that they're right.", "quantities": [{"quantity": "the mean solution energy of an extra atom that was put into a void, against its element, in eV", "methods_and_checks": ["Plane-wave PAW DFT, on paths that a learned potential proposed, in cells of 100 to 120 atoms that learned potentials quenched. The other methods are single points on them, and PBEsol's and RPBE's are scaled to their own volumes. This missed its check. In 16 scored cases in glasses of metals alone, the main method's mean barrier was on average 48% from the measured activation energy of diffusion (Hahn et al., 1987; Dörner and Mehrer, 1991; Sharma et al., 1994; Faupel et al., 2003; Rigoni et al., 2024), and too low in all, where our mark was 20%. So these single hops' barriers and rates shouldn't be taken for those of long-range diffusion. Changes between guests in one glass were off by a mean of 0.18 eV, or 65% of their measured size, and 8 of the 8 over 0.3 eV had the right sign. Ag's mean barrier in CuZr was 32% over a doubtful measurement that we had set aside beforehand. No solution energy was checked. Sites differ, so in nitrides and carbides a case's mean solution energy has a standard error of about 0.24 eV (34% of its typical size), and its mean barrier one of 0.23 eV (18%). In other hosts those are 0.16 eV (26%) and 0.18 eV (16%)."], "members": [{"member": "amorphous Ru₅₀Ti₅₀"}, {"member": "amorphous Ru₅₀Zr₅₀"}, {"member": "amorphous Ru₅₀Ta₅₀"}]}, {"quantity": "the mean barrier of the lowest single hop that was found from where it came to rest, in eV", "methods_and_checks": ["Plane-wave PAW DFT, on paths that a learned potential proposed, in cells of 100 to 120 atoms that learned potentials quenched. The other methods are single points on them, and PBEsol's and RPBE's are scaled to their own volumes. This missed its check. In 16 scored cases in glasses of metals alone, the main method's mean barrier was on average 48% from the measured activation energy of diffusion (Hahn et al., 1987; Dörner and Mehrer, 1991; Sharma et al., 1994; Faupel et al., 2003; Rigoni et al., 2024), and too low in all, where our mark was 20%. So these single hops' barriers and rates shouldn't be taken for those of long-range diffusion. Changes between guests in one glass were off by a mean of 0.18 eV, or 65% of their measured size, and 8 of the 8 over 0.3 eV had the right sign. Ag's mean barrier in CuZr was 32% over a doubtful measurement that we had set aside beforehand. No solution energy was checked. Sites differ, so in nitrides and carbides a case's mean solution energy has a standard error of about 0.24 eV (34% of its typical size), and its mean barrier one of 0.23 eV (18%). In other hosts those are 0.16 eV (26%) and 0.18 eV (16%)."], "members": [{"member": "amorphous Ru₅₀Ti₅₀"}, {"member": "amorphous Ru₅₀Zr₅₀"}, {"member": "amorphous Ru₅₀Ta₅₀"}]}, {"quantity": "the mean energy at that hop's top, against the guest's element, in eV", "methods_and_checks": ["Plane-wave PAW DFT, on paths that a learned potential proposed, in cells of 100 to 120 atoms that learned potentials quenched. The other methods are single points on them, and PBEsol's and RPBE's are scaled to their own volumes. This missed its check. In 16 scored cases in glasses of metals alone, the main method's mean barrier was on average 48% from the measured activation energy of diffusion (Hahn et al., 1987; Dörner and Mehrer, 1991; Sharma et al., 1994; Faupel et al., 2003; Rigoni et al., 2024), and too low in all, where our mark was 20%. So these single hops' barriers and rates shouldn't be taken for those of long-range diffusion. Changes between guests in one glass were off by a mean of 0.18 eV, or 65% of their measured size, and 8 of the 8 over 0.3 eV had the right sign. Ag's mean barrier in CuZr was 32% over a doubtful measurement that we had set aside beforehand. No solution energy was checked. Sites differ, so in nitrides and carbides a case's mean solution energy has a standard error of about 0.24 eV (34% of its typical size), and its mean barrier one of 0.23 eV (18%). In other hosts those are 0.16 eV (26%) and 0.18 eV (16%)."], "members": [{"member": "amorphous Ru₅₀Ti₅₀"}, {"member": "amorphous Ru₅₀Zr₅₀"}, {"member": "amorphous Ru₅₀Ta₅₀"}]}]}